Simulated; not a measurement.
{"formula": "CaCO3", "space_group": "Pnma", "property": "the electronic permittivity and Born charges in a chosen functional, on the same structure", "method": {"name": "the electrons' response, starting from the crystal as relaxed in r²SCAN", "program": "our DFT code", "settings": {"functional": "pbesol"}, "run_in": "PBEsol", "as_run": ["Our DFT code calculated the response to a field by perturbation theory in PBEsol, on the structure from r²SCAN."], "by_quantity": ["birefringence: PBEsol, on the structure from r²SCAN, of the electrons alone, at long wavelengths; in size", "electronic permittivity: PBEsol, on the structure from r²SCAN", "refractive index: PBEsol, on the structure from r²SCAN, of the electrons alone, at long wavelengths"], "in_general": "Perturbation theory in the chosen functional, with no U, gives the electrons' response to a uniform field, with local fields and exchange and correlation. The structure and magnetic order stay the ground state's, so a difference between functionals is the electrons' alone. Against about 20 crystals' measurements, the mean permittivity in PBEsol was typically 10% high, in r²SCAN 4% high and in HSE06 2% off, more at narrow gaps. Our DFT code, or in a repeat VASP, gives the permittivity and the Born charges, and our own scripts impose the crystal's symmetry and the charges' sum rule, and take square roots for the indices."}, "notes": ["Our DFT code calculated the response to a field by perturbation theory in PBEsol, on the structure from r²SCAN."], "values": {"electronic_permittivity_in_PBEsol": 2.93, "refractive_index_in_PBEsol": 1.712, "birefringence_in_PBEsol": 0.175}, "structure": {"cell": {"a": 5.695, "b": 4.956, "c": 7.945}, "sites": [["Ca", "4c", 0.2404, 0.25, 0.0848], ["C", "4c", 0.0866, 0.25, 0.7377], ["O", "4c", 0.0972, 0.25, 0.5769], ["O", "8d", 0.0884, 0.0258, 0.8195]], "relaxed_in": "r²SCAN", "starting_structure": "a measured one from the Crystallography Open Database"}, "notes_on_the_results": {"notes": ["Electronic permittivity ε∞, with the ions held: 2.54 along a, 3.13 along b and 3.13 along c, with a mean of 2.93. Well below the gap and above the vibrations, the mean gives a refractive index of 1.712, and the birefringence is 0.175.", "Born charges in e, as means over directions: Ca +2.51, C +2.01 (principal values +0.40, +2.78 and +2.86), O1 −1.49 (principal values −2.31, −1.24 and −0.91), O2 −1.52 (principal values −2.35, −1.30 and −0.91)."]}, "run_times": {"this_calculation": ["Our DFT code, PBEsol single point (20 atoms, 54 k-points): 3 s on 4 vCPUs (AMD EPYC).", "Our DFT code, PBEsol DFPT permittivity and Born charges with their ground state (20 atoms, 54 k-points): 28 s on 16 vCPUs (AMD EPYC).", "Together these used 7.7 vCPU-minutes."]}}